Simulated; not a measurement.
{"formula": "Pt2SeS", "space_group": "P-4m2", "property": "Seebeck coefficient against doping and temperature", "of": {"carriers": "electrons"}, "method": {"name": "Boltzmann equation at a constant relaxation time, on r²SCAN's bands with spin–orbit coupling", "program": "The DFT code and BoltzTraP2 26.3.1", "known_error": "In our tests on 18 doped crystals with gaps under 1 eV in r²SCAN, it missed 76 measured coefficients by 24 μV/K in the median, and nine in ten by under 100."}, "notes": ["BoltzTraP2 interpolated the bands from 338 k-points that symmetry leaves distinct, and misses further points near the edges by about 1 meV.", "Each mass is that of one parabolic band with as many electrons and the same conductivity or Seebeck coefficient. Those are of the electrons alone, and count the undoped crystal's own among them.", "The values without an axis are for grains of all orientations side by side.", "While one sign of carrier conducts, the coefficient depends on how the relaxation time changes with energy, and not on its length. The second set of values has scattering in proportion to the density of states, which in doped crystals missed measurements by more, nearly always falling short, and sometimes had the wrong sign.", "Doping only moves the Fermi level in the static crystal's bands, which is crude at 10²¹ per cm³. Phonon drag and polarons are left out, and whether the crystal can be so doped or so heated isn't calculated."], "caution": "Some of these results are doubtful; see the notes after them.", "structure": {"cell": {"a": 3.58, "c": 6.277}, "sites": [["Pt", "2g", 0, 0.5, 0.26], ["Se", "1a", 0, 0, 0], ["S", "1d", 0, 0, 0.5]], "relaxed_in": "r²SCAN", "starting_structure": "a calculated one, made by putting other elements into a structure from the Materials Project or the Crystallography Open Database and relaxing it with the learned potential PET-OMat"}, "values": {"net_doping_per_cm3": [1e+18, 1e+19, 1e+20, 1e+21], "seebeck_coefficient_microvolt_per_K": {"300 K": [-489, -293, -117, -45], "600 K": [-162, -366, -198, -83], "900 K": [-21, -149, -251, -116]}, "seebeck_coefficient_with_scattering_by_density_of_states_microvolt_per_K": {"300 K": [-447, -254, -90, -20], "600 K": [-339, -330, -151, -39], "900 K": [-249, -274, -193, -58]}, "seebeck_coefficient_by_axis_microvolt_per_K": {"a": {"300 K": [-489, -293, -117, -43], "600 K": [-81, -360, -197, -81], "900 K": [41, -98, -247, -115]}, "c": {"300 K": [-489, -293, -117, -47], "600 K": [-319, -376, -199, -86], "900 K": [-144, -239, -258, -119]}}, "conductivity_over_relaxation_time_1e18_per_ohm_m_s": {"300 K": [0.03, 0.31, 3.2, 40], "600 K": [0.085, 0.33, 3.3, 40], "900 K": [0.72, 0.81, 3.5, 40]}, "conductivity_over_relaxation_time_by_axis_1e18_per_ohm_m_s": {"a": {"300 K": [0.027, 0.27, 2.8, 35], "600 K": [0.084, 0.3, 2.9, 35], "900 K": [0.72, 0.78, 3.1, 35]}, "c": {"300 K": [0.037, 0.37, 3.8, 50], "600 K": [0.086, 0.4, 4.0, 51], "900 K": [0.72, 0.89, 4.3, 51]}}, "undoped_seebeck_coefficient_microvolt_per_K": {"300 K": 90, "600 K": 26, "900 K": -4}, "undoped_seebeck_coefficient_with_scattering_by_density_of_states_microvolt_per_K": {"300 K": -41, "600 K": -252, "900 K": -244}, "undoped_seebeck_coefficient_by_axis_microvolt_per_K": {"a": {"300 K": 288, "600 K": 116, "900 K": 58}, "c": {"300 K": -582, "600 K": -183, "900 K": -129}}, "undoped_conductivity_over_relaxation_time_1e18_per_ohm_m_s": {"300 K": 0.00029, "600 K": 0.077, "900 K": 0.72}, "undoped_conductivity_over_relaxation_time_by_axis_1e18_per_ohm_m_s": {"a": {"300 K": 0.00033, "600 K": 0.081, "900 K": 0.72}, "c": {"300 K": 0.0002, "600 K": 0.07, "900 K": 0.71}}, "undoped_carriers_of_each_sign_per_cm3": {"300 K": 4300000000000000.0, "600 K": 1.3e+18, "900 K": 1.2e+19}, "fermi_level_above_the_conduction_band_bottom_eV": {"300 K": [-0.08, -0.02, 0.08, 0.37], "600 K": [-0.18, -0.09, 0.05, 0.36], "900 K": [-0.17, -0.14, 0.01, 0.34]}, "conductivity_mass_in_electron_masses": {"300 K": [0.92, 0.92, 0.89, 0.71], "600 K": [0.88, 0.88, 0.86, 0.7], "900 K": [0.83, 0.83, 0.82, 0.7]}, "seebeck_mass_in_electron_masses": {"300 K": [0.96, 0.96, 0.94, 1.5], "600 K": [0.99, 0.99, 1.0, 1.5], "900 K": [1.1, 1.1, 1.1, 1.4]}, "highest_power_factor_over_relaxation_time_1e10_W_per_m_K2_s": {"300 K": 8.0, "600 K": 28, "900 K": 54}, "doping_at_that_power_factor_per_cm3": {"300 K": 1e+21, "600 K": 1e+21, "900 K": 1e+21}, "seebeck_coefficient_at_that_power_factor_microvolt_per_K": {"300 K": -45, "600 K": -83, "900 K": -116}, "with_a_coefficient_of_at_least_100_microvolt_per_K": {"highest_power_factor_over_relaxation_time_1e10_W_per_m_K2_s": {"300 K": 4.4, "600 K": 24}, "doping_at_that_power_factor_per_cm3": {"300 K": 8e+19, "600 K": 6e+20}, "seebeck_coefficient_at_that_power_factor_microvolt_per_K": {"300 K": -129, "600 K": -100}}, "gap_of_these_bands_eV": 0.45}, "ground_state": {"method": "r²SCAN", "program": "dft", "energy_above_hull_meV_per_atom": 23, "magnetic_order": "none"}, "notes_on_the_results": {"notes": ["The undoped crystal's own electrons and holes change the coefficient by 10 μV/K or more up to 10¹⁹ per cm³ at 600 K and up to 10¹⁹ at 900 K, and the second set's often at heavier doping and lower temperature too. Those values hang on the gap, and on giving electrons and holes the same relaxation time. r²SCAN usually makes a gap too narrow. HSE06 gives these bands a gap of 1.38 eV.", "The bands have a gap of 0.45 eV, against a gap of 0.53 eV without spin–orbit coupling.", "Within 0.3 eV of their bottom, the conduction bands have minima at M (one valley) and at a point near k = (0.27, 0, 0.5) (4 valleys, in one spin–orbit branch, 0.22 eV higher). Here k is in the reciprocal axes of the conventional cell. Valleys with a barrier of under 15 meV between them count as one. Where the coupling parts the spins, a valley that is named for a point may lie beside it.", "The undoped values hang on the gap, and the coefficient above all on the assumption that electrons and holes have the same relaxation time. At 300 and 600 K the two sets disagree even in its sign, so the bands alone don't settle it. At 300 K they hold only for a perfect crystal, since a real one's defects can outnumber so few carriers.", "The highest power factor is sought among the dopings of 10¹⁷ to 10²¹ per cm³ that give the coefficient the carriers' own sign, and leave the Fermi level within 0.5 eV of the gap. At 300, 600 and 900 K it is still rising at one of those limits. At 300 and 600 K its coefficient is under 100 μV/K in size, so the carriers' own conduction of heat would leave a poor thermoelectric.", "The remaining notes are on the crystal's structure and ground state.", "At its size, the gap in r²SCAN is typically 20 to 40% too narrow, by our tests, and can be under half the real one."]}, "run_times": {"this_property": ["r²SCAN+SOC single point with band energies (4 atoms, 216 k-points, bands at 60 k-points): 38 s on 4 vCPUs (Intel Xeon).", "r²SCAN+SOC single point with band energies, 2 runs (4 atoms, 216 k-points): 14 s (bands at 168 k-points) and 19 s (bands at 138 k-points) on 16 vCPUs (Intel Xeon).", "BoltzTraP2, band interpolation and Boltzmann transport (4 atoms, 12 bands, 338 irreducible k-points): 7 s on 4 vCPUs (Intel Xeon).", "BoltzTraP2, band interpolation and search for valleys (4 atoms, 12 bands, 338 irreducible k-points): 4 s on 4 vCPUs (Intel Xeon).", "Together these used 12 vCPU-minutes."]}}